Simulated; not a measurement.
{"material": "CuPd(110) on Y₂Si₂O₇(110) (thortveitite structure)", "family": "metal films on oxides and halides", "design": {"metal": "CuPd(110)", "substrate": "Y2Si2O7(110)"}, "interface": "CuPd(110) on Y₂Si₂O₇(110) (thortveitite structure)", "metal_structure": "caesium chloride", "model": "A clean film on a clean face, at 0 K. It is strained to a common cell with at least six of its atoms to a layer, and never to a smaller one or a multiple of that, even where the two lattices match, so it usually meets the face at many different sites. The work of adhesion is the work to part them, or twice the metal's surface energy if that is less. The contact angle follows from it by the Young–Dupré equation.", "method": "r²SCAN+rVV10 with PAW at 450 eV, in the DFT code. The learned potential PET-MAD searched for the face's reconstruction and the film's placing, and DFT relaxed the lowest that it found, with the ceramic's lower half held and the film's outer layers rigid. There is no dipole correction. Each material's crystal and surface energy, and an insulator's band edges, were calculated once beforehand, and aren't among this design's timed runs.", "check_against_measurements": {"summary": "The work of adhesion was compared with published wetting, mostly read at second hand (Harding 1970, Ogino 1973, Li 1992, Gladkikh 2015, and others). Nearly all is of liquid drops, whose works were divided by 0.78, the median ratio of the liquids' measured tensions to the calculated surface energies. On 46 pairs, changes were 0.73 J/m² off, against 0.84 for predicting none, but changes of substrate alone were no better than predicting none, and Fe, Co and Ni on silica came out about 1 J/m² too low. So the least change is supported only for a change of metal. A single contact angle, fitted to all pairs, does better, at 0.60. Pairs that reacted in the laboratory were left out, though some are allowed here, such as Ti on MgO. The angle was not scored, and the height and the barrier are unchecked. Three pairs that were found later, on Y₂O₃ and BaTiO₃, were missed by 0.4 to 0.6 J/m², and leave those figures nearly as they are. Only 16 of the listed crystals were compared, so the rest are unchecked, as are films of Sb, Bi and compounds.", "properties": {"work of adhesion": {"bar": "missed, with an error in a change of 0.73 J/m² where at most 0.45 was allowed, and 73% of signs right where 80% were needed", "least_change_taken_as_resolved": "0.8 J/m²"}}, "failed": {"a work of adhesion's change between two substrates": "an error in a change of 0.68 J/m², against a bar of 0.45 and 0.60 for predicting no change"}}, "known_limit": "The work to part is the strained film's, while the metal's surface energy is the unstrained one. The contact angle, the cap on the work of adhesion and any interface energy therefore mix the two, and may be biased where the strain changes the film's area by over 5%, as it does in this cell. The size of that bias wasn't calculated.", "warnings": ["To fit the cell, the film is strained by over 7% in one direction, far more than a thick film would hold. The work to part is that strained film's, while the metal's surface energy, which sets the contact angle and caps the work of adhesion, is the unstrained one.", "The film is perfectly ordered, and none of its elements is let gather at a face. Its contact angle is only formal."], "caution": "Some of these results are doubtful; see the notes after them.", "work_of_adhesion_J_per_m2": 1.1, "work_to_part_J_per_m2": 1.1, "work_to_part_before_sides_relax_J_per_m2": 1.42, "work_to_part_by_PET_MAD_J_per_m2": 0.81, "given_back_as_sides_relax_J_per_m2": {"film": 0.18, "ceramic": 0.14}, "contact_angle_degrees": 116, "metal_surface_energy_J_per_m2": 1.95, "ceramic_surface_energy_mean_of_both_faces_J_per_m2": 1.31, "first_layer_above_highest_ceramic_atom_angstrom": 2.28, "first_layer_to_nearest_ceramic_atom": {"Cu–O": {"least_angstrom": 1.97, "mean_angstrom": 2.76, "film_atoms": 7, "film_atoms_near_the_least": 3, "near_means_within_angstrom": 0.35}, "Cu–Y": {"least_angstrom": 3.06, "mean_angstrom": 3.43, "film_atoms": 7, "film_atoms_near_the_least": 5, "near_means_within_angstrom": 0.35}, "Cu–Si": {"least_angstrom": 2.98, "mean_angstrom": 3.8, "film_atoms": 7, "film_atoms_near_the_least": 3, "near_means_within_angstrom": 0.35}, "Pd–O": {"least_angstrom": 2.34, "mean_angstrom": 2.85, "film_atoms": 7, "film_atoms_near_the_least": 3, "near_means_within_angstrom": 0.35}, "Pd–Y": {"least_angstrom": 2.93, "mean_angstrom": 3.36, "film_atoms": 7, "film_atoms_near_the_least": 3, "near_means_within_angstrom": 0.35}, "Pd–Si": {"least_angstrom": 3.22, "mean_angstrom": 3.97, "film_atoms": 7, "film_atoms_near_the_least": 3, "near_means_within_angstrom": 0.35}}, "in_the_top_angstrom_of_a_cell_of_the_bare_face": "2 O, 1 Y and 1 Si", "area_angstrom2": 79.3, "film_principal_strains": [-0.0049, -0.0848], "angle_as_laid_between_film_shortest_in_plane_bond_and_face_shortest_repeat_degrees": 0.0, "k_mesh": [5, 2, 1], "electron_barrier_with_HSE06_edges_eV": 2.92, "ceramic_HSE06_gap_on_its_mesh_eV": 6.62, "barrier_range_over_the_middle_atoms_eV": 0.49, "barrier_definition": "The bulk's HSE06 conduction edge, lined up on the electrostatic potential at the slab's middle atoms, less the slab's r²SCAN+rVV10 Fermi level. The range is the span of those atoms' line-ups. That span is between single sites of a thin, relaxed slab, and isn't the mean's error. In 173 test designs the innermost atoms alone moved the mean by at most about 0.25 eV.", "bulk_HSE06_and_r2SCAN_edges_seconds_on_16_CPUs": 20, "crystals": ["Y₂Si₂O₇ is indexed in C2/m, with a = 6.875 Å, b = 8.963 Å, c = 4.717 Å, β = 101.7°, as DFT relaxed it. It started from the Crystallography Open Database's entry 2013549, which PET-MAD relaxed first.", "CuPd is indexed in Pm-3m, with a = 2.966 Å, as DFT relaxed it. It started from the Crystallography Open Database's entry 9008813, which PET-MAD relaxed first."], "structure_relaxed_by_PET_MAD": {"cell_angstrom": [[4.717, 0.0, 0.0], [-2.098, 16.814, 0.0], [0.0, 0.0, 29.56]], "elements": ["O", "O", "O", "O", "O", "O", "Y", "Y", "Y", "Si", "Si", "Si", "O", "O", "O", "O", "O", "O", "O", "O", "O", "Si", "Si", "Si", "Y", "Y", "Y", "O", "O", "O", "O", "O", "O", "O", "O", "O", "O", "O", "O", "Y", "Y", "Y", "Si", "Si", "Si", "O", "O", "O", "O", "O", "O", "O", "O", "O", "Si", "Si", "Si", "Y", "Y", "Y", "O", "O", "O", "O", "O", "O", "Pd", "Pd", "Pd", "Pd", "Pd", "Pd", "Pd", "Cu", "Cu", "Cu", "Cu", "Cu", "Cu", "Cu", "Pd", "Pd", "Pd", "Pd", "Pd", "Pd", "Pd", "Cu", "Cu", "Cu", "Cu", "Cu", "Cu", "Cu", "Pd", "Pd", "Pd", "Pd", "Pd", "Pd", "Pd", "Cu", "Cu", "Cu", "Cu", "Cu", "Cu", "Cu", "Pd", "Pd", "Pd", "Pd", "Pd", "Pd", "Pd", "Cu", "Cu", "Cu", "Cu", "Cu", "Cu", "Cu"], "positions_angstrom": [[1.794, 3.027, 5.726], [1.095, 8.632, 5.726], [0.396, 14.237, 5.726], [0.268, 0.73, 5.5], [-0.432, 6.335, 5.5], [-1.131, 11.94, 5.5], [2.766, 4.925, 6.073], [2.067, 10.529, 6.073], [1.368, 16.134, 6.073], [1.117, 1.747, 6.428], [0.417, 7.352, 6.428], [-0.282, 12.956, 6.428], [2.238, 0.748, 7.148], [1.538, 6.352, 7.148], [0.839, 11.957, 7.148], [0.198, 2.3, 7.691], [-0.501, 7.905, 7.691], [-1.2, 13.51, 7.691], [3.421, 4.511, 8.093], [2.722, 10.116, 8.093], [2.022, 15.721, 8.093], [4.29, 3.315, 8.805], [3.591, 8.92, 8.805], [2.891, 14.525, 8.805], [2.632, 0.303, 9.303], [1.932, 5.908, 9.303], [1.233, 11.512, 9.303], [0.745, 4.018, 9.692], [0.046, 9.622, 9.692], [-0.653, 15.227, 9.692], [3.341, 2.366, 9.723], [2.642, 7.97, 9.723], [1.942, 13.575, 9.723], [1.225, 1.003, 10.882], [0.525, 6.615, 10.928], [-0.193, 12.23, 10.831], [3.079, 4.997, 11.068], [2.352, 10.647, 11.089], [1.681, 16.196, 11.068], [1.874, 3.103, 11.392], [1.18, 8.73, 11.368], [0.466, 14.31, 11.383], [0.291, 0.09, 11.857], [-0.414, 5.684, 11.888], [-1.123, 11.364, 11.845], [0.452, 4.542, 12.679], [-0.266, 10.238, 12.657], [-0.936, 15.791, 12.682], [4.387, 1.242, 12.846], [3.666, 6.778, 12.934], [3.049, 12.585, 12.814], [2.326, 2.67, 13.564], [1.657, 8.393, 13.513], [0.903, 13.861, 13.556], [3.494, 1.678, 14.133], [2.739, 7.341, 14.146], [2.149, 12.975, 14.125], [1.189, 4.134, 14.779], [0.446, 9.788, 14.707], [-0.215, 15.331, 14.757], [4.387, 2.615, 15.107], [3.669, 8.24, 15.127], [2.907, 13.939, 15.167], [2.99, 0.366, 14.919], [1.997, 6.133, 14.897], [1.734, 11.57, 14.82], [4.83, 4.608, 17.73], [3.913, 18.951, 17.714], [1.319, 6.895, 17.017], [4.9, 12.023, 17.574], [5.341, 9.438, 17.631], [2.773, 13.761, 17.496], [5.896, 16.974, 17.267], [3.658, 6.837, 17.914], [7.18, 4.643, 17.64], [2.985, 8.907, 16.849], [5.158, 14.525, 17.616], [2.48, 11.297, 16.619], [3.52, 16.353, 17.713], [1.509, 19.442, 16.886], [6.213, 5.925, 19.698], [3.257, 3.094, 19.513], [4.499, 8.129, 19.893], [6.117, 13.047, 19.78], [2.957, 10.55, 18.912], [4.191, 15.186, 19.892], [2.715, 17.756, 19.838], [3.834, 5.542, 19.92], [5.632, 3.441, 19.91], [6.863, 8.277, 19.344], [3.745, 12.73, 19.781], [5.335, 10.6, 19.894], [1.839, 15.493, 19.386], [5.062, 17.533, 19.65], [4.676, 4.485, 21.962], [4.225, 18.897, 21.962], [3.028, 6.887, 21.962], [4.45, 11.691, 21.962], [6.098, 9.289, 21.962], [2.803, 14.093, 21.962], [5.872, 16.495, 21.962], [5.387, 6.887, 21.962], [7.034, 4.485, 21.962], [3.739, 9.289, 21.962], [5.161, 14.093, 21.962], [2.092, 11.691, 21.962], [3.514, 16.495, 21.962], [1.867, 18.897, 21.962], [6.21, 5.686, 24.06], [3.141, 3.284, 24.06], [4.563, 8.088, 24.06], [5.985, 12.892, 24.06], [2.916, 10.49, 24.06], [4.338, 15.294, 24.06], [2.69, 17.696, 24.06], [3.852, 5.686, 24.06], [5.499, 3.284, 24.06], [6.922, 8.088, 24.06], [3.627, 12.892, 24.06], [5.274, 10.49, 24.06], [1.979, 15.294, 24.06], [5.049, 17.696, 24.06]]}, "structure_relaxed_by_DFT": {"cell_angstrom": [[4.717, 0.0, 0.0], [-2.098, 16.814, 0.0], [0.0, 0.0, 29.56]], "elements": ["O", "O", "O", "O", "O", "O", "Y", "Y", "Y", "Si", "Si", "Si", "O", "O", "O", "O", "O", "O", "O", "O", "O", "Si", "Si", "Si", "Y", "Y", "Y", "O", "O", "O", "O", "O", "O", "O", "O", "O", "O", "O", "O", "Y", "Y", "Y", "Si", "Si", "Si", "O", "O", "O", "O", "O", "O", "O", "O", "O", "Si", "Si", "Si", "Y", "Y", "Y", "O", "O", "O", "O", "O", "O", "Pd", "Pd", "Pd", "Pd", "Pd", "Pd", "Pd", "Cu", "Cu", "Cu", "Cu", "Cu", "Cu", "Cu", "Pd", "Pd", "Pd", "Pd", "Pd", "Pd", "Pd", "Cu", "Cu", "Cu", "Cu", "Cu", "Cu", "Cu", "Pd", "Pd", "Pd", "Pd", "Pd", "Pd", "Pd", "Cu", "Cu", "Cu", "Cu", "Cu", "Cu", "Cu", "Pd", "Pd", "Pd", "Pd", "Pd", "Pd", "Pd", "Cu", "Cu", "Cu", "Cu", "Cu", "Cu", "Cu"], "positions_angstrom": [[1.794, 3.027, 5.726], [1.095, 8.632, 5.726], [0.396, 14.237, 5.726], [0.268, 0.73, 5.5], [-0.432, 6.335, 5.5], [-1.131, 11.94, 5.5], [2.766, 4.925, 6.073], [2.067, 10.529, 6.073], [1.368, 16.134, 6.073], [1.117, 1.747, 6.428], [0.417, 7.352, 6.428], [-0.282, 12.956, 6.428], [2.238, 0.748, 7.148], [1.538, 6.352, 7.148], [0.839, 11.957, 7.148], [0.198, 2.3, 7.691], [-0.501, 7.905, 7.691], [-1.2, 13.51, 7.691], [3.421, 4.511, 8.093], [2.722, 10.116, 8.093], [2.022, 15.721, 8.093], [4.29, 3.315, 8.805], [3.591, 8.92, 8.805], [2.891, 14.525, 8.805], [2.632, 0.303, 9.303], [1.932, 5.908, 9.303], [1.233, 11.512, 9.303], [0.745, 4.018, 9.692], [0.046, 9.622, 9.692], [-0.653, 15.227, 9.692], [3.341, 2.366, 9.723], [2.642, 7.97, 9.723], [1.942, 13.575, 9.723], [1.222, 1.009, 10.86], [0.518, 6.615, 10.888], [-0.2, 12.238, 10.816], [3.064, 5.009, 11.077], [2.351, 10.639, 11.072], [1.674, 16.21, 11.076], [1.864, 3.106, 11.392], [1.17, 8.724, 11.368], [0.468, 14.314, 11.383], [0.288, 0.113, 11.854], [-0.423, 5.713, 11.875], [-1.133, 11.372, 11.83], [0.432, 4.575, 12.681], [-0.269, 10.258, 12.649], [-0.941, 15.812, 12.676], [4.398, 1.307, 12.815], [3.679, 6.877, 12.871], [3.012, 12.596, 12.78], [2.289, 2.662, 13.555], [1.616, 8.387, 13.51], [0.852, 13.813, 13.547], [3.491, 1.701, 14.112], [2.747, 7.37, 14.119], [2.132, 12.969, 14.11], [1.184, 4.15, 14.77], [0.445, 9.813, 14.701], [-0.201, 15.328, 14.75], [4.333, 2.668, 15.107], [3.642, 8.299, 15.098], [2.881, 13.976, 15.118], [3.016, 0.362, 14.864], [2.076, 6.111, 14.854], [1.775, 11.565, 14.836], [4.873, 4.591, 17.674], [3.954, 18.919, 17.664], [1.434, 6.878, 17.019], [4.816, 12.007, 17.524], [5.385, 9.445, 17.595], [2.741, 13.843, 17.446], [5.934, 16.892, 17.194], [3.772, 6.834, 17.854], [7.222, 4.623, 17.68], [3.029, 8.931, 16.877], [5.114, 14.492, 17.638], [2.424, 11.32, 16.713], [3.554, 16.366, 17.719], [1.569, 19.383, 16.953], [6.162, 5.909, 19.678], [3.28, 3.064, 19.509], [4.502, 8.142, 19.86], [6.108, 13.049, 19.728], [2.999, 10.475, 18.99], [4.164, 15.176, 19.866], [2.746, 17.749, 19.812], [3.783, 5.524, 19.862], [5.657, 3.434, 19.855], [6.865, 8.205, 19.277], [3.731, 12.723, 19.733], [5.367, 10.607, 19.855], [1.818, 15.495, 19.367], [5.09, 17.504, 19.573], [4.671, 4.486, 21.916], [4.221, 18.898, 21.916], [3.024, 6.888, 21.916], [4.446, 11.692, 21.916], [6.093, 9.29, 21.916], [2.799, 14.094, 21.916], [5.868, 16.496, 21.916], [5.382, 6.888, 21.916], [7.03, 4.486, 21.916], [3.735, 9.29, 21.916], [5.157, 14.094, 21.916], [2.088, 11.692, 21.916], [3.51, 16.496, 21.916], [1.862, 18.898, 21.916], [6.206, 5.687, 24.013], [3.136, 3.285, 24.013], [4.559, 8.089, 24.013], [5.981, 12.893, 24.013], [2.911, 10.491, 24.013], [4.333, 15.295, 24.013], [2.686, 17.697, 24.013], [3.848, 5.687, 24.013], [5.495, 3.285, 24.013], [6.917, 8.089, 24.013], [3.622, 12.893, 24.013], [5.27, 10.491, 24.013], [1.975, 15.295, 24.013], [5.044, 17.697, 24.013]]}, "notes_on_the_results": {"warnings": ["The first layer's atoms have moved sideways against one another by 0.7 Å in rms, so that layer has turned or rearranged under the rest of the film, and the results are for that structure. In PET-MAD this placing takes 0.81 J/m² to part, against a median of 0.76 for all 16."]}, "run_times": ["search of a film's placings with PET-MAD (122 atoms): 118 s on 16 vCPUs (Intel Xeon).", "r²SCAN+rVV10 relaxation of a slab, 5 runs (56 to 122 atoms): 51 to 1,464 s each on 16 vCPUs (AMD EPYC, Intel Xeon).", "r²SCAN+rVV10 levels of a slab (122 atoms): 121 s on 16 vCPUs (AMD EPYC)."]}